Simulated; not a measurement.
{"formula": "BaLaSe2F", "space_group": "P4/nmm", "property": "effective masses", "method": {"name": "r²SCAN+rVV10 without spin–orbit coupling or phonons, as the bare bands' conductivity masses, averaged over each edge's carriers at 300 K", "program": "The DFT code and BoltzTraP2 26.3.1", "known_error": "In our tests against HSE06 with spin–orbit coupling, r²SCAN's mean masses were 8% off for the electrons of 12 semiconductors and 13% off for the holes of nine, which were mostly too light."}, "notes": ["A carrier's mass is the harmonic mean over directions.", "The distance to the next band is the least at one k-point, among the states within 0.1 eV of the edge.", "Spin–orbit coupling splits a degenerate valence top, and can make the holes' density-of-states mass lighter.", "Values are capped at 50 mₑ. A heavier mass is only rough, and the interpolation's noise can make it far too light."], "caution": "The crystal's structure or ground state is in some doubt; see the notes after the results.", "structure": {"origin_choice": 2, "cell": {"a": 4.346, "c": 14.874}, "sites": [["Ba", "2c", 0.25, 0.25, 0.1003], ["La", "2c", 0.25, 0.25, 0.6222], ["Se", "2c", 0.25, 0.25, 0.406], ["Se", "2c", 0.25, 0.25, 0.8049], ["F", "2a", 0.75, 0.25, 0]], "relaxed_in": "r²SCAN+rVV10", "starting_structure": "a calculated one from the Alexandria database"}, "values": {"electron_mass_mₑ": 0.47, "electron_masses_by_direction_mₑ": {"in the ab plane": 0.31, "along c": "over 50"}, "electron_density_of_states_mass_mₑ": 0.91, "effective_density_of_conduction_states_at_300_K_per_cm3": 2.2e+19, "conduction_bottom_at": "Γ", "distance_to_the_next_conduction_band_eV": 0.57, "hole_mass_mₑ": 1.8, "hole_masses_by_direction_mₑ": {"in the ab plane": 1.2, "along c": "over 50"}, "hole_density_of_states_mass_mₑ": 5.1, "effective_density_of_valence_states_at_300_K_per_cm3": 2.9e+20, "valence_top_at": "Γ", "distance_to_the_next_valence_band_eV": 0.0}, "ground_state": {"method": "r²SCAN+rVV10", "program": "dft", "energy_above_hull_meV_per_atom": 115, "magnetic_order": "none"}, "notes_on_the_results": {"notes": ["Electrons, whose edge lies at Γ: 0.31 mₑ in the ab plane and 19000 along c, with a harmonic mean of 0.47. Their density-of-states mass, with all bands and valleys, is 0.91 mₑ. At the edge's own wavevector, the next band lies 0.59 eV higher. Among the states within 0.1 eV of the edge, that vertical distance falls to about 0.57 eV.", "Holes, whose edge lies at Γ: 1.24 mₑ in the ab plane and 77 along c, with a harmonic mean of 1.85. Their density-of-states mass, with all bands and valleys, is 5.11 mₑ. Two bands meet at the edge, to within 5 meV.", "The remaining notes are on the crystal's structure and ground state.", "At its size, the gap in r²SCAN+rVV10 is typically 20 to 40% too narrow, by our tests, and can be under half the real one."]}, "run_times": {"this_property": ["r²SCAN+rVV10 single point with band energies, 2 runs (10 atoms, 100 k-points): 14 s (bands at 2 k-points) and 26 s (bands at 30 k-points) on 4 vCPUs.", "r²SCAN+rVV10 single point with band energies, 5 runs (10 atoms, 100 k-points): from 9 s (bands at 132 k-points) to 20 s (bands at 320 k-points) on 16 vCPUs (AMD EPYC), summing to 68 s.", "BoltzTraP2, band interpolation and Boltzmann transport (10 atoms, 5 bands, 469 irreducible k-points): 13 s on 4 vCPUs (AMD EPYC).", "Together these used 22 vCPU-minutes."]}}